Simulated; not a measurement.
{"formula": "AcI3", "space_group": "P6_3/m", "property": "orbital make-up of the electronic states", "method": {"name": "r²SCAN+rVV10, with Löwdin's projections of the states", "program": "our DFT code", "known_error": "In our tests on 61 crystals, our DFT code and VASP agreed within 0.05 eV on a centre and 1 point on a share nine times in ten, but another choice of orbitals often changes a share by 10 to 60% of itself, and typically moves a centre by 0.1 eV, or by 0.3 for an early metal's d and 0.7 for a metal's p."}, "notes": ["Our DFT code projects the states on free atoms' orbitals, made orthogonal by Löwdin's method, and our own script averages over energy, so counts and shares are approximate.", "A shell's centre is the mean energy of the middle 80% of its filled states, over all its element's atoms, and its marks are the means around their 10% and 90% points. Its count includes its share of the bonds, so a formally empty shell has one too.", "Energies are from the valence-band top, and states are counted down to −12 eV, or −17 for Ac 6d and I 5p. A shell may have gaps between its marks, so its centre is a mean and needn't be a level. Weight in a distant band can pull a mark far out, and the centre too.", "The shares of the highest filled and the lowest empty state are means over any states that are degenerate with them. Those within 0.3 eV can differ, since a flatter band nearby can outweigh that state.", "The rest of the states lies in shells that aren't named, such as most elements' outer s, or in no orbital, as between the atoms. Most metals' empty p shells aren't projected on, so their neighbours' counts and shares take in part of that weight.", "The d shell of Ac is wide enough to take in part of the neighbours' states, so its weight in the filled states can be too high.", "The f shell of Ac is empty in the free atom, so its count is mixed in from other states, and its weight in the filled states depends much on the projection.", "r²SCAN puts the empty f levels of Ac too low, so their share of the lowest empty states can be too high.", "These states are calculated without spin–orbit coupling, which would split I 5p.", "The remaining notes are on the crystal's structure and ground state.", "The gap of a halide in r²SCAN+rVV10 is typically 25 to 35% too narrow, by our tests.", "With spin–orbit coupling a gap in r²SCAN+rVV10 is usually too narrow, so it needn't be nearer the real one than the gap without."], "values": {"filled_shells": {"Ac 6d": {"electrons_per_atom": 1.8, "centre_eV": null, "lower_mark_eV": null, "upper_mark_eV": -0.7}, "Ac 5f": {"electrons_per_atom": 0.5, "centre_eV": -2.73, "lower_mark_eV": -11.5, "upper_mark_eV": -0.5}, "I 5p": {"electrons_per_atom": 5.2, "centre_eV": -1.53, "lower_mark_eV": -2.9, "upper_mark_eV": -0.3}}, "shares_within_0.3_eV_of_the_valence_band_top_percent": {"I 5p": 94, "Ac 6d": 2, "Ac 5f": 2, "the rest": 2}, "shares_within_0.3_eV_of_the_conduction_band_bottom_percent": {"Ac 6d": 61, "I 5p": 11, "Ac 5f": 7, "the rest": 21}, "shares_of_the_highest_filled_state_percent": {"I 5p": 98, "Ac 6d": 1, "the rest": 1}, "shares_of_the_lowest_empty_state_percent": {"Ac 6d": 57, "I 5p": 11, "Ac 5f": 8, "the rest": 25}}, "structure": {"cell": {"a": 8.85, "c": 4.931}, "sites": [["Ac", "2c", "1/3", "2/3", 0.25], ["I", "6h", 0.3823, 0.0855, 0.25]], "relaxed_in": "r²SCAN+rVV10", "starting_structure": "a calculated one from the Alexandria database"}, "ground_state": {"method": "r²SCAN+rVV10", "program": "our DFT code", "energy_above_hull_meV_per_atom": 0, "magnetic_order": "none"}, "notes_on_the_results": {"notes": ["Part of Ac 6d lies far down, among the s bands, which pull its lower mark down to −11.6 eV, and can pull its centre too, which comes out at −3.16 eV, so neither is given as a value."]}, "run_times": {"this_property": ["Our DFT code, r²SCAN+rVV10 single point with density of states (8 atoms, 80 k-points, 704-point k-mesh for the density of states): 37 s on 16 vCPUs (Intel Xeon)."]}}